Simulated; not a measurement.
{"material": "amorphous SiO₂/largely crystalline HfO₂ with an oxide layer of 75% Sn and 25% Na", "family": "dipole layers between amorphous silica and largely crystalline hafnia", "design": {"dopant": "Na", "codopant": "Sn", "share": 75}, "added_cations_1e14_per_cm2": {"Na": 1.81, "Sn": 5.44}, "method": "Learned potentials made this structure. NEP89 quenched the two films, and PET-MAD relaxed them, and then, with every mass set to 25 u, melted the middle of the stack at 5000 K, held it at 3200 K for 4.5 ps, cooled it to 1400 K in 9 ps and then to 100 K, and relaxed it. r²SCAN at 500 eV (PAW, Γ point, dipole correction) then relaxed it for up to 12 steps, towards 0.12 eV/Å. Atoms tagged 0 stayed where the potentials put them, and those tagged 2 moved as one body. The undoped stacks' and crystalline oxides' values were calculated beforehand in the DFT code, with the same PAW files. A threshold shift is the vacuum step of a blank, which is the same stack with a layer of HfO₂, less this stack's.", "check_against_measurements": "This method missed its check: for six elements, differences between mean shifts were 0.32 V off, where 0.25 was allowed and predicting no change gives 0.44. That supports a large change's direction, and not its size. The other quantities are unchecked. No measured shift was compared for Na. No measured shift was compared for Sn.", "limits": "There is no silicon channel, gate metal or fixed charge, and the layer was put at the interface by hand. The potentials have no explicit long-range electrostatics. PET-MAD's energies favour large dipoles more than r²SCAN's do, so it probably exaggerates differences between layers. The slab's free faces can set its gap. The melt's height is fixed by an assumed volume for each oxide, which the added thickness mostly repeats.", "note": "This is one small glass. Its step scatters from glass to glass by 0.6 to 1.2 V, depending on the layer, so only the mean of many is a prediction. A state's shares are as the DFT code divides it among the atoms, and another division would give other shares.", "zero_of_the_shifts": "The blank only adds HfO₂ to HfO₂, which should shift nothing, yet its vacuum step lies 0.26 ± 0.05 V from that of the stack with no layer, for an unknown cause. So the zero of these shifts is unsure by about that much, and those from the blank were mostly more negative than the measured ones.", "threshold_shift_of_all_cells_V": {"mean": -0.454, "standard_error": 0.077, "cells": 123, "mean_from_the_stack_with_no_layer": -0.196}, "r2SCAN": {"vacuum_step_hafnia_less_silica_eV": -0.637, "slab_gap_eV": 1.994, "highest_filled_state_shares": {"Si": 0.0, "O": 0.95, "Hf": 0.02, "Sn": 0.01, "Na": 0.01}, "lowest_empty_state_shares": {"Si": 0.05, "O": 0.54, "Hf": 0.0, "Sn": 0.41, "Na": 0.0}, "threshold_shift_V": -1.275, "largest_force_left_eV_per_angstrom": 0.106, "dopants": {"Na": {"effective_coordination_number": 4.2, "oxygen_bond_angstrom": 2.362, "share_of_its_oxygens_on_Si": 0.44, "share_of_its_oxygens_on_Hf": 0.33}, "Sn": {"effective_coordination_number": 4.9, "oxygen_bond_angstrom": 2.02, "share_of_its_oxygens_on_Si": 0.62, "share_of_its_oxygens_on_Hf": 0.29}}, "Si_O_Si_bridges": 40, "oxygens_on_one_Si": 16, "O_O_bonds": 0}, "structure_from_the_learned_potentials": {"cell_angstrom": [10.5, 10.5, 29.0], "elements": "Si Si O O O O Si Si O Si Si Si O O Si O O O O O Si Si Si O Si Si O O Si Si O Si O O O O O Si Si O O O O O O O O O O O Si O Si O O O Si O O O Si O O O O O O O O Si Si O O O O O O O O Hf Hf O Hf Hf O O Hf O O Hf Hf O O O Hf O O O O O O O Hf O O Hf Hf Hf Hf O O Hf Hf O O O Hf Hf O O O O O O Hf O O Hf Hf O O O O Hf O O Hf O O O Hf O Hf O O O Sn O O O Na O O O Sn Na O O O Sn Sn O O Sn Sn", "tags": "010100010111011111010101011000001110111100011011101101011010000110011010122222112222222112211212121211111112222112212221112122121212211111221111111111111111111111111", "positions_angstrom": [[0.085, 1.847, 6.228], [1.013, 8.038, 9.165], [5.733, 1.923, 8.89], [1.023, 2.512, 10.795], [9.48, 2.924, 5.596], [9.494, 8.159, 6.167], [8.336, 3.964, 6.223], [1.086, 8.163, 16.277], [6.788, 7.422, 5.938], [2.553, 3.175, 11.051], [6.76, 1.387, 10.006], [2.279, 9.629, 11.661], [6.843, 3.628, 5.649], [8.344, 6.463, 10.873], [5.036, 9.427, 10.594], [1.825, 4.718, 10.984], [8.717, 6.264, 13.56], [0.321, 0.809, 17.967], [8.656, 5.58, 6.119], [10.4, 9.34, 16.344], [0.212, 9.227, 6.519], [0.34, 4.011, 10.862], [4.4, 2.756, 8.495], [7.837, 2.358, 13.596], [8.275, 7.118, 6.599], [8.868, 7.368, 9.651], [8.928, 8.925, 10.132], [4.267, 8.167, 5.156], [3.259, 9.254, 5.906], [3.869, 7.798, 8.275], [1.657, 8.867, 5.795], [5.261, 3.991, 5.91], [4.331, 0.565, 13.569], [6.265, 10.335, 10.034], [7.706, 7.842, 15.381], [4.216, 2.88, 5.284], [3.524, 10.115, 10.733], [5.429, 9.914, 13.537], [8.147, 6.296, 15.11], [3.583, 3.168, 9.809], [1.594, 2.156, 5.678], [10.28, 0.24, 6.032], [2.362, 7.375, 8.702], [4.786, 8.146, 9.592], [1.196, 8.802, 10.602], [8.092, 7.309, 8.22], [8.365, 1.617, 9.487], [3.075, 2.738, 12.444], [6.419, 2.179, 11.378], [3.715, 9.208, 7.477], [6.715, 3.104, 12.695], [6.903, 10.419, 13.968], [5.203, 6.975, 5.835], [7.306, 4.503, 12.141], [8.313, 3.641, 7.804], [5.016, 8.708, 14.563], [8.202, 0.779, 13.549], [0.012, 2.103, 7.829], [10.407, 6.891, 9.353], [4.516, 6.73, 7.275], [3.172, 1.799, 5.955], [5.078, 5.465, 5.21], [3.427, 1.845, 7.566], [9.986, 4.656, 12.073], [9.839, 3.96, 9.624], [3.462, 0.288, 5.399], [4.916, 3.97, 7.522], [1.121, 0.238, 12.031], [5.486, 9.114, 12.105], [9.313, 2.744, 8.697], [8.567, 5.491, 12.171], [0.502, 9.185, 8.137], [0.52, 9.42, 19.704], [4.346, 4.263, 22.031], [1.869, 2.507, 23.789], [4.678, 6.012, 23.843], [9.928, 2.505, 23.843], [1.869, 6.01, 23.79], [5.323, 1.243, 18.953], [9.587, 5.94, 18.223], [3.235, 9.509, 22.316], [7.118, 9.511, 23.787], [5.823, 7.758, 23.417], [0.572, 4.255, 23.418], [4.346, 0.76, 22.032], [1.818, 7.76, 21.83], [0.571, 7.756, 23.417], [2.496, 8.986, 16.092], [0.303, 4.252, 18.066], [0.574, 0.756, 23.419], [8.486, 9.508, 22.316], [0.793, 7.442, 17.727], [5.796, 9.339, 19.801], [9.598, 0.757, 22.031], [4.08, 2.575, 18.023], [7.068, 7.756, 21.83], [2.921, 0.797, 18.132], [1.869, 9.508, 23.789], [8.302, 0.685, 18.217], [7.12, 6.011, 23.79], [8.296, 5.999, 20.131], [2.951, 9.619, 20.223], [6.974, 4.396, 19.744], [6.75, 5.428, 15.155], [5.454, 4.056, 18.502], [1.783, 7.726, 19.676], [1.598, 4.267, 19.665], [3.235, 6.012, 22.316], [5.821, 0.758, 23.418], [4.677, 9.508, 23.843], [7.116, 2.508, 23.788], [4.259, 9.79, 18.512], [9.555, 9.574, 18.38], [9.929, 6.006, 23.841], [1.818, 4.259, 21.833], [5.704, 6.052, 20.128], [8.485, 2.506, 22.317], [8.486, 6.007, 22.316], [4.675, 2.512, 23.844], [8.305, 9.478, 20.184], [2.929, 2.548, 20.104], [1.273, 7.087, 15.047], [9.596, 4.254, 22.032], [7.916, 2.504, 20.12], [3.235, 2.511, 22.316], [7.068, 0.758, 21.832], [0.358, 2.506, 19.873], [5.82, 4.26, 23.419], [9.486, 2.587, 18.279], [7.066, 4.26, 21.833], [0.497, 6.094, 19.809], [1.818, 0.761, 21.831], [9.596, 7.758, 22.029], [7.02, 7.681, 19.694], [8.593, 7.804, 18.277], [3.002, 5.951, 20.171], [6.993, 0.607, 19.746], [3.099, 4.166, 14.84], [4.347, 7.76, 22.029], [9.928, 9.506, 23.842], [1.609, 0.833, 19.675], [4.476, 2.283, 16.176], [4.372, 5.934, 18.554], [8.289, 4.297, 18.241], [5.401, 3.412, 13.588], [1.758, 1.731, 15.061], [4.836, 5.11, 14.641], [9.273, 5.872, 16.183], [5.534, 9.626, 17.058], [9.694, 2.45, 16.319], [1.835, 5.429, 13.209], [2.568, 8.706, 12.884], [6.126, 6.975, 17.973], [9.56, 0.353, 14.245], [5.965, 7.94, 16.227], [1.052, 4.129, 15.946], [3.468, 7.824, 18.487], [2.962, 4.38, 18.101], [3.937, 6.367, 13.401], [9.985, 10.149, 11.2], [3.564, 2.232, 14.373], [4.368, 6.572, 16.111], [8.434, 0.46, 11.942], [0.223, 0.849, 15.794], [3.18, 7.798, 14.562]]}, "structure_after_r2SCAN": {"cell_angstrom": [10.5, 10.5, 29.0], "elements": "Si Si O O O O Si Si O Si Si Si O O Si O O O O O Si Si Si O Si Si O O Si Si O Si O O O O O Si Si O O O O O O O O O O O Si O Si O O O Si O O O Si O O O O O O O O Si Si O O O O O O O O Hf Hf O Hf Hf O O Hf O O Hf Hf O O O Hf O O O O O O O Hf O O Hf Hf Hf Hf O O Hf Hf O O O Hf Hf O O O O O O Hf O O Hf Hf O O O O Hf O O Hf O O O Hf O Hf O O O Sn O O O Na O O O Sn Na O O O Sn Sn O O Sn Sn", "tags": "010100010111011111010101011000001110111100011011101101011010000110011010122222112222222112211212121211111112222112212221112122121212211111221111111111111111111111111", "positions_angstrom": [[0.085, 1.847, 6.228], [1.0, 8.029, 9.151], [5.733, 1.923, 8.89], [1.076, 2.298, 10.839], [9.48, 2.924, 5.596], [9.494, 8.159, 6.167], [8.336, 3.964, 6.223], [1.181, 7.831, 16.129], [6.788, 7.422, 5.938], [2.599, 2.985, 11.078], [6.777, 1.336, 9.964], [2.382, 9.458, 11.663], [6.843, 3.628, 5.649], [8.391, 6.121, 10.734], [5.109, 9.353, 10.546], [1.838, 4.504, 11.136], [8.786, 6.167, 13.424], [0.442, 0.401, 17.814], [8.656, 5.58, 6.119], [10.46, 8.97, 16.142], [0.212, 9.227, 6.519], [0.376, 3.781, 10.921], [4.4, 2.756, 8.495], [7.928, 2.166, 13.585], [8.275, 7.118, 6.599], [8.893, 7.224, 9.662], [8.992, 8.646, 10.447], [4.267, 8.167, 5.156], [3.259, 9.254, 5.906], [3.869, 7.798, 8.275], [1.657, 8.867, 5.795], [5.261, 3.991, 5.91], [4.328, 0.191, 13.584], [6.291, 10.281, 9.938], [7.917, 7.673, 15.375], [4.216, 2.88, 5.284], [3.6, 10.024, 10.75], [5.512, 9.632, 13.495], [8.288, 6.134, 14.995], [3.573, 3.141, 9.804], [1.594, 2.156, 5.678], [10.28, 0.24, 6.032], [2.362, 7.375, 8.702], [4.83, 8.081, 9.558], [1.222, 8.761, 10.599], [8.092, 7.309, 8.22], [8.324, 1.664, 9.454], [3.257, 2.424, 12.367], [6.424, 2.015, 11.399], [3.715, 9.208, 7.477], [6.771, 2.905, 12.708], [6.948, 10.232, 13.931], [5.203, 6.975, 5.835], [7.285, 4.342, 12.202], [8.313, 3.641, 7.804], [5.174, 8.328, 14.424], [8.211, 0.585, 13.427], [0.012, 2.103, 7.829], [10.433, 6.837, 9.275], [4.516, 6.73, 7.275], [3.172, 1.799, 5.955], [5.078, 5.465, 5.21], [3.427, 1.845, 7.566], [9.942, 4.337, 12.114], [9.957, 3.888, 9.627], [3.462, 0.288, 5.399], [4.916, 3.97, 7.522], [1.269, 0.004, 12.252], [5.629, 8.959, 12.014], [9.313, 2.744, 8.697], [8.586, 5.272, 12.107], [0.502, 9.185, 8.137], [0.645, 9.032, 19.592], [4.477, 3.859, 21.901], [2.0, 2.103, 23.659], [4.809, 5.608, 23.713], [10.059, 2.101, 23.714], [2.0, 5.606, 23.66], [5.452, 0.83, 18.828], [9.692, 5.528, 18.086], [3.366, 9.105, 22.186], [7.249, 9.107, 23.658], [5.954, 7.354, 23.288], [0.703, 3.851, 23.289], [4.477, 0.356, 21.902], [1.949, 7.356, 21.7], [0.702, 7.352, 23.287], [2.572, 8.686, 15.938], [0.404, 3.822, 17.908], [0.705, 0.352, 23.289], [8.617, 9.104, 22.186], [0.89, 7.151, 17.592], [5.94, 8.933, 19.657], [9.729, 0.353, 21.901], [4.193, 2.186, 17.951], [7.199, 7.352, 21.7], [3.042, 0.398, 18.014], [2.0, 9.104, 23.659], [8.425, 0.255, 18.091], [7.251, 5.607, 23.66], [8.428, 5.587, 19.99], [3.081, 9.22, 20.089], [7.1, 4.001, 19.612], [6.772, 5.433, 15.041], [5.575, 3.662, 18.384], [1.913, 7.337, 19.549], [1.706, 3.865, 19.53], [3.366, 5.608, 22.186], [5.952, 0.354, 23.288], [4.808, 9.105, 23.713], [7.247, 2.104, 23.658], [4.392, 9.398, 18.391], [9.685, 9.156, 18.263], [10.06, 5.602, 23.711], [1.949, 3.855, 21.703], [5.832, 5.655, 20.01], [8.616, 2.102, 22.187], [8.616, 5.603, 22.186], [4.806, 2.108, 23.714], [8.446, 9.075, 20.05], [3.053, 2.151, 19.969], [1.37, 6.777, 14.895], [9.727, 3.85, 21.902], [8.059, 2.104, 19.963], [3.366, 2.107, 22.186], [7.199, 0.354, 21.702], [0.47, 2.089, 19.733], [5.951, 3.856, 23.29], [9.579, 2.17, 18.155], [7.197, 3.856, 21.703], [0.625, 5.692, 19.628], [1.949, 0.357, 21.701], [9.728, 7.354, 21.899], [7.147, 7.277, 19.567], [8.723, 7.391, 18.16], [3.116, 5.556, 20.049], [7.122, 0.199, 19.622], [3.119, 3.836, 14.776], [4.478, 7.357, 21.899], [10.059, 9.102, 23.713], [1.728, 0.426, 19.548], [4.539, 1.925, 16.088], [4.486, 5.538, 18.45], [8.396, 3.898, 18.084], [5.494, 3.12, 13.668], [1.77, 1.414, 14.932], [4.849, 4.805, 14.598], [9.38, 5.534, 16.02], [5.606, 9.19, 16.905], [9.687, 1.971, 16.162], [1.825, 5.198, 13.27], [2.72, 8.332, 12.702], [6.261, 6.557, 17.846], [9.624, -0.026, 13.962], [6.097, 7.503, 16.094], [0.997, 3.656, 15.75], [3.582, 7.43, 18.368], [3.078, 3.989, 18.0], [3.995, 6.026, 13.318], [10.041, 9.804, 11.666], [3.608, 1.911, 14.318], [4.408, 6.225, 16.047], [8.454, 0.382, 11.806], [0.29, 0.435, 15.648], [3.29, 7.515, 14.424]]}, "run_times": ["melt and quench of 2 cells with the learned potential PET-MAD, 64 runs (165 atoms): 2,116 to 9,102 s each on 4 vCPUs (AMD EPYC, Intel Xeon).", "r²SCAN relaxation, 128 runs (165 atoms): 138 to 1,027 s each on 16 vCPUs (AMD EPYC, Intel Xeon).", "HSE06 single point, 4 runs (165 atoms): 750 to 912 s each on 16 vCPUs (Intel Xeon)."]}